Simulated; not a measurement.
{"formula": "Ca2Ni3ZnAs4", "space_group": "P-4m2", "property": "relaxed structure and formation energy", "method": {"name": "r²SCAN", "program": "dft", "known_error": "On compounds other than oxides and halides in our tests, it missed measured formation enthalpies by 0.06 eV per atom and volumes by 1.6% on average. Its competing phases and elements may have used any of our builds. Put on one zero, their energies agreed within 0.13 meV per atom in nine of ten, but about one magnetic run in fifty ended in another state."}, "notes": ["A learned potential took the relaxation's first steps, and DFT finished it. No distortion of lower symmetry was looked for, except any that an order of spins or orbitals brings, so the crystal may be unstable against one.", "The hull is built from a list of measured and predicted phases of these elements, in the same method. Most of those were relaxed by a learned potential and then loosely by DFT, which in a few left the potential's cell as it was.", "In our tests the cohesive energies of 22 transition metals missed by 0.4 eV per atom on average, and a compound carries its elements' errors in proportion.", "The states at the Fermi level are averaged over about 0.1 eV.", "A label such as Ni1 counts that element's sites, in the structure's order.", "Our list of phases has no other structure of this formula, so none was compared."], "structure": {"cell": {"a": 4.137, "c": 9.841}, "sites": [["Ca", "2g", 0, 0.5, 0.2587], ["Ni", "1a", 0, 0, 0], ["Ni", "2g", 0, 0.5, 0.6173], ["Zn", "1b", 0.5, 0.5, 0], ["As", "1c", 0.5, 0.5, 0.5], ["As", "1d", 0, 0, 0.5], ["As", "2g", 0, 0.5, 0.8562]], "relaxed_in": "r²SCAN", "before_relaxation": {"source": "a calculated one from the Alexandria database", "space_group": "P-4m2", "cell": {"a": 4.168, "c": 9.965}, "sites": [["Ca", "2g", 0, 0.5, 0.2577], ["Ni", "1a", 0, 0, 0], ["Ni", "2g", 0, 0.5, 0.6194], ["Zn", "1b", 0.5, 0.5, 0], ["As", "1c", 0.5, 0.5, 0.5], ["As", "1d", 0, 0, 0.5], ["As", "2g", 0, 0.5, 0.856]]}}, "values": {"formation_energy_eV_per_atom": -0.693, "energy_above_hull_meV_per_atom": 52, "cohesive_energy_eV_per_atom": 3.8, "band_gap_eV": 0.0, "states_at_fermi_level_per_eV_per_atom": 0.31, "unenhanced_sommerfeld_coefficient_mJ_per_K2_per_mol_of_atoms": 0.73, "density_g_per_cm3": 6.12, "volume_Å3_per_atom": 16.85, "magnetic_order": "none", "dimensions_of_bonding": 3, "is_polar": false, "nearest_neighbours_Å": {"Ni–As": 2.35, "Zn–As": 2.51, "Ca–As": 3.14}, "neighbours": {"Ca": "8 As (4 at 3.14 and 4 at 3.15 Å)", "Ni1": "4 As at 2.51 Å and 4 Zn at 2.93 Å [NiAs₄ tetrahedron]", "Ni2": "5 As (1 at 2.35 and 4 at 2.37 Å) [distorted NiAs₅ square pyramid]", "Zn": "4 As at 2.51 Å and 4 Ni at 2.93 Å [ZnAs₄ tetrahedron]", "As1 and As2": "4 Ni at 2.37 Å and 4 Ca at 3.15 Å", "As3": "3 Ni (1 at 2.35 and 2 at 2.51 Å), 2 Zn at 2.51 Å and 4 Ca at 3.14 Å"}, "shortest_distances_of_other_pairs_Å": {"Ca–Ni": 3.17, "Ca–Zn": 3.28, "Ni–Ni": 3.73}, "lowest_mixture_of_other_formulas": [{"formula": "CaNi2As2", "space_group": "I4/mmm", "share_of_atoms": 0.75, "formation_energy_eV_per_atom": -0.726, "structure_is_from": "the Materials Project"}, {"formula": "CaZn2As2", "space_group": "P-3m1", "share_of_atoms": 0.25, "formation_energy_eV_per_atom": -0.806, "structure_is_from": "the Materials Project"}], "energy_above_that_mixture_meV_per_atom": 52}, "notes_on_the_results": {"notes": ["Through its 8 As, Ca shares faces with 4 Ca and 5 Ni, edges with 4 Ca, 2 Ni and 2 Zn, and corners with 4 Ca, 8 Ni and 4 Zn. Through its 4 As, Ni1 shares edges with 4 Ca and 4 Zn, and corners with 8 Ca and 8 Ni (Ni–As–Ni 111 to 124°). Through its 5 As, Ni2 shares faces with 5 Ca, edges with 4 Ni, and corners with 4 Ca, 6 Ni (Ni–As–Ni 122 to 124°) and 2 Zn. Through its 4 As, Zn shares edges with 4 Ca and 4 Ni, and corners with 8 Ca, 4 Ni and 4 Zn (Zn–As–Zn 111°).", "The formation energy is relative to fcc Ca, ferromagnetic fcc Ni, hcp Zn and black As (not its usual form).", "No lower state came from starting with parallel or opposed spins."]}, "run_times": {"relaxation_and_ground_state": ["The learned potential PET-OMat, first guess at the structure, which DFT may not use (10 atoms): 8 s on 4 vCPUs (AMD EPYC).", "r²SCAN single point, 10 runs: from 13 s (10 atoms, 200 k-points, light settings) to 51 s (20 atoms, 100 k-points, spin-polarised, light settings) on 4 vCPUs (AMD EPYC), summing to 4.5 min.", "r²SCAN single point (20 atoms, 128 k-points, spin-polarised, light settings): 40 s on 16 vCPUs (AMD EPYC).", "r²SCAN relaxation (10 atoms, 256 k-points, 5 steps): 8 s on 16 vCPUs (AMD EPYC).", "r²SCAN single point with band energies (10 atoms, 256 k-points, bands at 144 k-points): 18 s on 16 vCPUs (AMD EPYC).", "Together these used 36 vCPU-minutes."]}}